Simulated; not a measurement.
{"formula": "TiTa6Mo5", "space_group": "Cmmm", "property": "Bader charges", "method": {"name": "r²SCAN, with Bader's analysis of the density", "program": "our DFT code", "known_error": "In our tests on over 100 crystals, our DFT code's and VASP's mean charges of an element differed by 0.01 e in the median, and by about 0.3 e at most, in perchlorates, where our DFT code's match a calculation with all the electrons."}, "notes": ["Sites are numbered by element in the order of the structure's list, and are given only where an element's atoms differ by 0.05 e or more.", "A Bader charge is not an oxidation state: in a salt it's usually smaller, and in an alloy it also counts how the atoms share the space.", "Our own script averages the atoms' charges, and gives any maximum of the density on a bond between two like atoms of a non-metal or metalloid to those atoms.", "Electrons between the atoms, as in an electride, count as an atom's unless the density has a maximum there.", "The values leave out spin–orbit coupling."], "caution": "The crystal's structure or ground state is in some doubt; see the notes after the results.", "structure": {"cell": {"a": 4.557, "b": 13.696, "c": 6.445}, "sites": [["Ti", "2a", 0, 0, 0], ["Ta", "4l", 0, 0.5, 0.2555], ["Ta", "8n", 0, 0.1689, 0.2524], ["Mo", "2d", 0, 0, 0.5], ["Mo", "4i", 0, 0.3366, 0], ["Mo", "4j", 0, 0.3333, 0.5]], "relaxed_in": "r²SCAN", "starting_structure": "a calculated one from the Alexandria database"}, "values": {"mean_charges_e": {"Ti": 1.05, "Ta": 0.4, "Mo": -0.68}, "charges_of_unlike_sites_e": {"Ta1": 0.31, "Ta2": 0.44, "Mo1": -0.74, "Mo2": -0.79, "Mo3": -0.55}, "mean_basin_volumes_Å3": {"Ti": 10.8, "Ta": 16.4, "Mo": 18.4}}, "ground_state": {"method": "r²SCAN", "program": "our DFT code", "energy_above_hull_meV_per_atom": 19, "magnetic_order": "ferromagnetic", "kind_of_order_is_decided_in_this_method": false}, "notes_on_the_results": {"notes": ["The remaining notes are on the crystal's structure and ground state.", "The magnetic order is undecided, since the lowest states are too close to rank with confidence. DFT often gives a metal weak moments that the real one lacks, so this one's may not be real."]}, "run_times": {"this_property": ["Our DFT code, r²SCAN single point with Bader charges (12 atoms, 432 k-points, spin-polarised): 59 s on 16 vCPUs (AMD EPYC)."]}}